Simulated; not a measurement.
{"formula": "Cs2TaBr4F2", "space_group": "C2/m", "property": "magnetic ground state among collinear orders", "method": {"name": "r²SCAN+rVV10", "program": "dft", "known_error": "On insulators without a U in our tests, it told rightly whether a magnet has a net moment or is an antiferromagnet in 124 of 135, missed measured ordered moments by 0.4 μB on average, and gave an order to 9 of 22 that really have none. Its competing phases and elements may have used any of our builds. Put on one zero, their energies agreed within 0.13 meV per atom in nine of ten, but about one magnetic run in fifty ended in another state."}, "notes": ["The moments are spins alone, and a site's is that within a sphere whose radius is about 0.4 of its atom's shortest bond. That holds only a third to three quarters of a 4d or 5d ion's spin.", "The values with spin–orbit coupling rest on a further run, with no atom moved and the spins started along c. All the others leave it out.", "Without a U, the gap in r²SCAN+rVV10 of a compound with moments on an open d shell can be several times too narrow.", "The magnetic orders were compared without spin–orbit coupling, which is strong on Ta, and can change which is lowest."], "caution": "Some of these results are doubtful; see the notes after them.", "structure": {"cell": {"a": 9.878, "b": 10.715, "c": 7.3, "beta": 132.3}, "sites": [["Cs", "4g", 0, 0.2112, 0], ["Ta", "2c", 0, 0, 0.5], ["Br", "4h", 0, 0.2436, 0.5], ["Br", "4i", 0.2869, 0, 0.9728], ["F", "4i", 0.1475, 0, 0.4183]], "relaxed_in": "r²SCAN+rVV10", "starting_structure": "a calculated one, made by putting other elements into a structure from the Materials Project or the Crystallography Open Database and relaxing it with the learned potential PET-OMat"}, "values": {"magnetic_order": "antiferromagnetic", "kind_of_order_is_decided_in_this_method": true, "net_moment_μB_per_formula_unit": 0.0, "site_moments_μB": {"Ta": [0.33, -0.33]}, "with_spin_orbit": {"sizes_of_spin_moments_μB": {"Ta": 0.32}}, "without_it_on_the_same_k_points": {"sizes_of_spin_moments_μB": {"Ta": 0.33}}, "list_of_orders": [{"order": "the ground state's order (spins opposed in 1/3 of the Ta–Ta pairs at 7.29 Å and all at 7.33 Å)", "energy_meV_per_magnetic_atom": -4.5}, {"order": "spins opposed in 2/3 of the Ta–Ta pairs at 7.29 Å and none at 7.33 Å", "energy_meV_per_magnetic_atom": -4.5}, {"order": "spins opposed in all of the Ta–Ta pairs at 7.29 Å and all at 7.33 Å", "energy_meV_per_magnetic_atom": -0.1}, {"order": "parallel spins", "energy_meV_per_magnetic_atom": 0}]}, "ground_state": {"method": "r²SCAN+rVV10", "program": "dft", "energy_above_hull_meV_per_atom": 22}, "notes_on_the_results": {"notes": ["By their coarse meshes of k-points, the list's energies can be several meV off.", "Spins are opposed in 1/3 of the Ta–Ta pairs at 7.29 Å and in all at 7.33 Å. The spins form alternating (001) layers, 5.4 Å apart. With its spins parallel, the net moment is 1.00 μB per formula unit, which counts the spin outside the spheres too.", "This is the lowest state found from seven collinear starts. The list's distances and energies, per Ta, are from rougher runs with fewer k-points, on the structure relaxed from parallel spins. With the full k-points, and relaxed only where that promised a gain, this state lies 4.5 meV per Ta below parallel spins. Relaxing this order promised next to no gain, so its structure is the one to which the parallel start relaxed. The list leaves out the state without moments, which lies at +372."]}}